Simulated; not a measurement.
{"formula": "CaHgPb", "space_group": "P6_3/mmc", "property": "electric field gradients and quadrupole couplings", "method": {"name": "r²SCAN", "program": "dft", "known_error": "These runs use's own PAW data, which differ from the ground state's."}, "notes": ["The gradients are for atoms at rest. Vzz is the tensor's principal value of largest size. A coupling is the size of eQVzz/h, for the isotope's tabulated quadrupole moment Q (Stone, IAEA, INDC(NDS)-0833, 2021).", "Spin–orbit coupling is left out, which can move the gradients at and beside Hg and Pb. In our tests it moved some heavy elements' by next to nothing, and Bi's in Bi₂Se₃ by over half.", "We haven't compared a gradient at Hg and Pb with measurement, so the known error doesn't cover it.", "The remaining notes are on the crystal's structure and ground state.", "A real form can lie above another if it is made at high pressure or temperature. DFT can also misrank two forms, as r²SCAN puts rutile above anatase, and hcp Co above bcc."], "caution": "Some of these results are doubtful; see the notes after them.", "values": {"sites": {"Ca": {"Vzz_1e21_V_per_m2": 0.55, "asymmetry": 0.0, "isotope": "43Ca", "quadrupole_coupling_size_MHz": 0.545, "highest_NQR_line_MHz": 0.117}, "Hg": {"Vzz_1e21_V_per_m2": 22.7, "asymmetry": 0.0, "Vzz_axis": "along c", "isotope": "201Hg", "quadrupole_coupling_size_MHz": 212, "highest_NQR_line_MHz": 106}, "Pb": {"Vzz_1e21_V_per_m2": -23.9, "asymmetry": 0.0}}}, "structure": {"cell": {"a": 4.974, "c": 7.978}, "sites": [["Ca", "2a", 0, 0, 0], ["Hg", "2c", "1/3", "2/3", 0.25], ["Pb", "2d", "1/3", "2/3", 0.75]], "relaxed_in": "r²SCAN", "starting_structure": "a calculated one from the Materials Project"}, "ground_state": {"method": "r²SCAN", "program": "dft", "energy_above_hull_meV_per_atom": 96, "magnetic_order": "none"}, "notes_on_the_results": {"notes": ["At Ca and Pb, a coarser mesh of k-points may change the gradient by up to a quarter, or by 0.04 × 10²¹ V/m² where it is small.", "The remaining notes are on the crystal's structure and ground state.", "The crystal lies 96 meV per atom above another structure of this formula, one built by analogy with a form of CaHgSn, in space group P6_3mc."]}, "run_times": {"this_property": ["r²SCAN single point with electric field gradients (6 atoms, 3,179 k-points): 69 s on 4 vCPUs (Intel Xeon).", "r²SCAN single point with electric field gradients on a coarser k-mesh as a check (6 atoms, 1,352 k-points): 12 s on 4 vCPUs (Intel Xeon).", "Together these used 5.4 vCPU-minutes."]}}